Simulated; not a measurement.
{"material": "amorphous SiO₂/largely crystalline HfO₂ with an oxide layer of 75% Ho and 25% Ge", "family": "dipole layers between amorphous silica and largely crystalline hafnia", "design": {"dopant": "Ho", "codopant": "Ge", "share": 25}, "added_cations_1e14_per_cm2": {"Ge": 1.81, "Ho": 5.44}, "method": "Learned potentials made this structure. NEP89 quenched the two films, and PET-MAD relaxed them, and then, with every mass set to 25 u, melted the middle of the stack at 5000 K, held it at 3200 K for 4.5 ps, cooled it to 1400 K in 9 ps and then to 100 K, and relaxed it. r²SCAN in our DFT code at 500 eV (PAW, Γ point, dipole correction) then relaxed it for up to 12 steps, towards 0.12 eV/Å. Atoms tagged 0 stayed where the potentials put them, and those tagged 2 moved as one body. The undoped stacks' and crystalline oxides' values were calculated beforehand in our DFT code, with the same PAW files. A threshold shift is the vacuum step of a blank, which is the same stack with a layer of HfO₂, less this stack's. The learned potential is poor for open 4f shells, so it melted Y in place of Ho, and only the DFT relaxation tells the two apart. There Ho is trivalent, with its 4f electrons held in the core, so their levels are left out of the gap.", "check_against_measurements": "This method missed its check: for six elements, differences between mean shifts were 0.32 V off, where 0.25 was allowed and predicting no change gives 0.44. That supports a large change's direction, and not its size. The other quantities are unchecked. No measured shift was compared for Ge. No measured shift was compared for Ho.", "limits": "There is no silicon channel, gate metal or fixed charge, and the layer was put at the interface by hand. The potentials have no explicit long-range electrostatics. PET-MAD's energies favour large dipoles more than r²SCAN's do, so it probably exaggerates differences between layers. The slab's free faces can set its gap. The melt's height is fixed by an assumed volume for each oxide, which the added thickness mostly repeats.", "note": "This is one small glass. Its step scatters from glass to glass by 0.6 to 1.2 V, depending on the layer, so only the mean of many is a prediction. A state's shares are as our DFT code divides it among the atoms, and another division would give other shares.", "caution": "Some of these results are doubtful; see the notes after them.", "zero_of_the_shifts": "The blank only adds HfO₂ to HfO₂, which should shift nothing, yet its vacuum step lies 0.26 ± 0.05 V from that of the stack with no layer, for an unknown cause. So the zero of these shifts is unsure by about that much, and those from the blank were mostly more negative than the measured ones.", "threshold_shift_of_all_cells_V": {"mean": -0.332, "standard_error": 0.077, "cells": 127, "mean_from_the_stack_with_no_layer": -0.067}, "r2SCAN": {"vacuum_step_hafnia_less_silica_eV": -0.052, "slab_gap_eV": 3.559, "highest_filled_state_shares": {"O": 0.95, "Si": 0.0, "Hf": 0.05, "Ho": 0.0, "Ge": 0.0}, "lowest_empty_state_shares": {"O": 0.58, "Si": 0.36, "Hf": 0.01, "Ho": 0.03, "Ge": 0.01}, "threshold_shift_V": -1.318, "largest_force_left_eV_per_angstrom": 0.091, "dopants": {"Ge": {"effective_coordination_number": 4.3, "oxygen_bond_angstrom": 1.81, "share_of_its_oxygens_on_Si": 0.25, "share_of_its_oxygens_on_Hf": 0.62}, "Ho": {"effective_coordination_number": 5.31, "oxygen_bond_angstrom": 2.231, "share_of_its_oxygens_on_Si": 0.41, "share_of_its_oxygens_on_Hf": 0.59}}, "Si_O_Si_bridges": 41, "oxygens_on_one_Si": 13, "O_O_bonds": 0}, "structure_from_the_learned_potentials": {"cell_angstrom": [10.5, 10.5, 29.0], "elements": "O O Si O O O O Si Si O O Si O O O Si O O Si Si Si O O Si O O O Si O O Si Si O O O O O Si Si O O O Si Si O O Si O O Si O O O O O O O O O Si O Si Si O O O O Si Si O O Si Hf O O O Hf Hf O O O Hf O Hf O Hf Hf O O Hf Hf O O O O Hf O O O O Hf Hf O Hf Hf O O O O O O O O O Hf Hf Hf Hf O O O O O Hf O O Hf O O O O Hf O O O Hf Hf O O O Hf O O O Ho O Ge O O O O Ho Ge O Ho Ho O O O O Ho O Ho O O", "tags": "100010111010110001101101111100110011101101010001000101011110010100001000112212121111212222222122211212122112112211121222122111111112122211221221111111111111111111111", "positions_angstrom": [[9.715, 2.107, 10.896], [0.514, 7.755, 7.927], [7.578, 5.099, 5.966], [5.448, 2.96, 7.32], [10.151, 10.032, 10.923], [6.96, 9.418, 5.749], [9.808, 6.868, 12.388], [8.629, 3.103, 11.483], [2.659, 0.509, 9.391], [1.35, 4.02, 5.381], [1.387, 5.474, 11.608], [0.034, 3.964, 6.366], [1.274, 1.295, 9.611], [3.568, 2.074, 13.509], [3.249, 5.728, 5.612], [6.077, 6.374, 8.22], [7.47, 6.648, 5.392], [10.011, 6.082, 9.816], [10.258, 0.837, 10.031], [3.808, 7.034, 6.376], [5.984, 3.254, 10.513], [7.586, 3.409, 10.25], [5.039, 7.69, 5.547], [7.424, 2.93, 14.331], [3.957, 6.058, 11.222], [5.929, 2.45, 14.732], [5.881, 1.606, 10.439], [5.555, 5.849, 11.322], [6.71, 7.757, 7.653], [0.316, 5.029, 7.557], [6.543, 0.385, 9.669], [3.009, 9.2, 11.827], [4.504, 6.445, 7.75], [2.979, 3.756, 7.453], [7.875, 2.521, 12.791], [3.252, 10.435, 10.766], [9.339, 4.513, 11.926], [4.164, 3.02, 8.277], [10.307, 5.714, 11.37], [10.352, 0.351, 14.173], [4.05, 3.232, 5.129], [2.064, 6.148, 9.234], [5.555, 2.891, 5.714], [4.066, 9.276, 15.798], [9.461, 0.794, 8.56], [3.743, 1.508, 8.685], [9.966, 0.881, 7.03], [7.03, 9.685, 10.492], [0.534, 10.145, 6.718], [2.902, 4.169, 5.862], [2.411, 9.718, 8.457], [6.164, 6.213, 9.833], [6.595, 4.036, 5.201], [5.755, 4.264, 11.754], [0.008, 2.388, 6.754], [4.038, 0.311, 15.176], [5.815, 0.391, 13.233], [2.094, 7.97, 11.163], [4.421, 8.59, 12.15], [0.559, 6.25, 8.568], [9.084, 4.483, 5.8], [4.881, 1.352, 14.077], [1.488, 8.949, 7.371], [4.77, 3.769, 9.563], [8.576, 0.774, 6.22], [6.12, 1.372, 5.538], [6.996, 5.216, 7.501], [7.029, 0.372, 6.475], [2.46, 6.424, 10.794], [2.605, 8.134, 6.486], [6.599, 0.377, 8.099], [6.583, 7.89, 6.028], [8.239, 6.384, 13.599], [3.009, 9.201, 20.253], [6.515, 5.598, 23.863], [1.596, 0.35, 22.057], [4.271, 3.848, 19.753], [2.707, 9.097, 22.339], [0.229, 2.086, 19.731], [9.373, 3.849, 21.859], [3.63, 8.005, 14.806], [1.826, 9.181, 18.591], [5.791, 3.88, 18.204], [9.686, 3.886, 19.723], [4.073, 2.1, 23.827], [1.641, 2.127, 18.227], [0.12, 0.347, 23.444], [4.126, 0.351, 21.863], [9.321, 2.1, 23.818], [2.71, 2.1, 22.348], [7.957, 5.598, 22.335], [9.32, 5.603, 23.814], [6.516, 9.093, 23.864], [2.962, 2.133, 20.231], [1.264, 2.098, 23.871], [5.372, 0.345, 23.448], [4.123, 3.847, 21.864], [2.901, 0.46, 18.307], [0.39, 8.222, 15.175], [6.842, 3.846, 22.056], [4.498, 7.381, 19.768], [5.37, 7.345, 23.441], [8.467, 2.323, 15.456], [5.371, 3.846, 23.449], [7.959, 2.097, 22.341], [8.215, 5.554, 20.218], [8.547, 8.967, 16.67], [1.593, 3.848, 22.058], [3.041, 5.547, 20.201], [8.155, 8.321, 13.732], [9.37, 7.347, 21.852], [6.843, 0.347, 22.054], [8.226, 9.054, 19.882], [5.482, 9.209, 19.758], [6.891, 2.189, 18.659], [0.118, 3.848, 23.447], [6.753, 9.304, 18.095], [2.707, 5.6, 22.341], [1.263, 5.601, 23.865], [9.375, 0.352, 21.856], [8.231, 0.623, 18.101], [4.121, 7.346, 21.857], [6.516, 2.094, 23.868], [4.331, 0.468, 19.761], [8.317, 3.82, 18.102], [0.294, 9.049, 20.009], [9.57, 0.278, 19.675], [8.683, 6.645, 17.957], [2.99, 3.664, 18.167], [0.411, 7.646, 17.852], [5.515, 2.164, 20.124], [0.118, 7.348, 23.439], [9.239, 6.203, 15.446], [1.59, 7.348, 22.047], [4.073, 9.096, 23.814], [7.957, 9.097, 22.333], [6.949, 5.533, 18.641], [1.87, 6.01, 16.069], [6.841, 7.347, 22.046], [1.265, 9.095, 23.864], [9.646, 7.34, 19.71], [9.322, 9.099, 23.809], [4.071, 5.601, 23.819], [3.091, 7.497, 18.366], [10.35, 9.139, 12.911], [5.723, 0.612, 18.155], [9.599, 7.564, 16.56], [2.508, 9.21, 16.5], [0.243, 5.663, 19.89], [0.35, 0.135, 18.038], [8.232, 2.144, 20.208], [1.932, 1.029, 14.438], [2.037, 7.632, 15.573], [5.456, 9.063, 16.513], [6.409, 9.041, 12.51], [9.584, 0.468, 16.176], [5.516, 5.582, 20.058], [2.047, 9.74, 13.023], [0.372, 3.938, 17.978], [6.505, 6.622, 12.402], [1.866, 5.621, 18.284], [6.096, 7.297, 18.3], [9.572, 4.077, 16.262], [7.675, 4.531, 14.462], [0.927, 1.997, 16.246]]}, "structure_after_r2SCAN": {"cell_angstrom": [10.5, 10.5, 29.0], "elements": "O O Si O O O O Si Si O O Si O O O Si O O Si Si Si O O Si O O O Si O O Si Si O O O O O Si Si O O O Si Si O O Si O O Si O O O O O O O O O Si O Si Si O O O O Si Si O O Si Hf O O O Hf Hf O O O Hf O Hf O Hf Hf O O Hf Hf O O O O Hf O O O O Hf Hf O Hf Hf O O O O O O O O O Hf Hf Hf Hf O O O O O Hf O O Hf O O O O Hf O O O Hf Hf O O O Hf O O O Ho O Ge O O O O Ho Ge O Ho Ho O O O O Ho O Ho O O", "tags": "100010111010110001101101111100110011101101010001000101011110010100001000112212121111212222222122211212122112112211121222122111111112122211221221111111111111111111111", "positions_angstrom": [[9.724, 2.29, 10.772], [0.514, 7.755, 7.927], [7.578, 5.099, 5.966], [5.448, 2.96, 7.32], [10.087, 10.186, 10.93], [6.96, 9.418, 5.749], [9.773, 7.061, 12.316], [8.64, 3.263, 11.41], [2.646, 0.524, 9.382], [1.35, 4.02, 5.381], [1.367, 5.607, 11.636], [0.034, 3.964, 6.366], [1.276, 1.341, 9.571], [3.468, 2.309, 13.236], [3.249, 5.728, 5.612], [6.077, 6.374, 8.22], [7.47, 6.648, 5.392], [10.0, 6.127, 9.796], [10.25, 0.951, 10.008], [3.808, 7.034, 6.376], [5.998, 3.369, 10.481], [7.585, 3.598, 10.198], [5.039, 7.69, 5.547], [7.374, 3.188, 14.204], [3.943, 6.151, 11.2], [5.846, 2.75, 14.5], [5.964, 1.721, 10.387], [5.535, 5.942, 11.321], [6.71, 7.757, 7.653], [0.316, 5.029, 7.557], [6.478, 0.414, 9.666], [2.938, 9.284, 11.836], [4.504, 6.445, 7.75], [2.979, 3.756, 7.453], [7.888, 2.673, 12.712], [3.248, 10.489, 10.757], [9.358, 4.645, 11.907], [4.164, 3.02, 8.277], [10.296, 5.863, 11.369], [10.301, 0.688, 14.031], [4.05, 3.232, 5.129], [2.058, 6.158, 9.234], [5.555, 2.891, 5.714], [4.008, 9.691, 15.676], [9.461, 0.794, 8.56], [3.743, 1.508, 8.685], [9.966, 0.881, 7.03], [6.841, 9.681, 10.498], [0.534, 10.145, 6.718], [2.902, 4.169, 5.862], [2.411, 9.718, 8.457], [6.16, 6.233, 9.822], [6.595, 4.036, 5.201], [5.733, 4.352, 11.738], [0.008, 2.388, 6.754], [3.978, 0.697, 15.006], [5.72, 0.64, 13.057], [2.075, 8.068, 11.09], [4.325, 8.656, 12.221], [0.559, 6.25, 8.568], [9.084, 4.483, 5.8], [4.794, 1.655, 13.851], [1.488, 8.949, 7.371], [4.751, 3.813, 9.541], [8.576, 0.774, 6.22], [6.12, 1.372, 5.538], [6.996, 5.216, 7.501], [7.029, 0.372, 6.475], [2.446, 6.513, 10.786], [2.605, 8.134, 6.486], [6.599, 0.377, 8.099], [6.583, 7.89, 6.028], [8.208, 6.627, 13.522], [3.002, 9.702, 20.019], [6.51, 6.116, 23.641], [1.591, 0.868, 21.835], [4.267, 4.359, 19.527], [2.702, 9.615, 22.117], [0.219, 2.586, 19.53], [9.368, 4.366, 21.636], [3.633, 8.337, 14.79], [1.8, 9.683, 18.382], [5.779, 4.376, 17.985], [9.669, 4.396, 19.516], [4.067, 2.618, 23.605], [1.633, 2.632, 18.044], [0.115, 0.865, 23.222], [4.121, 0.869, 21.641], [9.316, 2.618, 23.596], [2.705, 2.618, 22.126], [7.952, 6.115, 22.113], [9.314, 6.121, 23.592], [6.511, 9.611, 23.641], [2.942, 2.638, 19.984], [1.258, 2.616, 23.649], [5.366, 0.862, 23.226], [4.118, 4.365, 21.642], [2.893, 0.951, 18.063], [0.314, 8.552, 15.02], [6.837, 4.364, 21.834], [4.471, 7.873, 19.54], [5.365, 7.863, 23.219], [8.369, 2.632, 15.383], [5.366, 4.364, 23.227], [7.953, 2.615, 22.119], [8.204, 6.044, 20.002], [8.523, 9.403, 16.456], [1.588, 4.366, 21.836], [3.044, 6.081, 19.961], [8.096, 8.568, 13.631], [9.365, 7.865, 21.63], [6.838, 0.864, 21.832], [8.217, 9.552, 19.686], [5.469, 9.714, 19.554], [6.88, 2.684, 18.442], [0.113, 4.366, 23.224], [6.742, 9.798, 17.926], [2.702, 6.118, 22.119], [1.257, 6.118, 23.643], [9.369, 0.87, 21.634], [8.218, 1.084, 17.92], [4.116, 7.863, 21.635], [6.51, 2.612, 23.645], [4.318, 0.97, 19.534], [8.322, 4.307, 17.87], [0.288, 9.558, 19.81], [9.563, 0.783, 19.482], [8.65, 7.157, 17.802], [2.967, 4.18, 17.955], [0.392, 8.125, 17.661], [5.5, 2.672, 19.898], [0.113, 7.865, 23.216], [9.191, 6.518, 15.352], [1.584, 7.866, 21.824], [4.068, 9.614, 23.592], [7.952, 9.615, 22.111], [6.932, 6.029, 18.432], [1.792, 6.408, 15.896], [6.836, 7.865, 21.824], [1.259, 9.613, 23.641], [9.64, 7.847, 19.524], [9.317, 9.616, 23.587], [4.066, 6.118, 23.597], [3.076, 8.007, 18.101], [10.236, 9.396, 12.924], [5.713, 1.113, 17.943], [9.552, 7.966, 16.395], [2.377, 9.716, 16.246], [0.237, 6.164, 19.684], [0.338, 0.642, 17.841], [8.222, 2.657, 19.984], [1.874, 1.323, 14.312], [1.986, 8.033, 15.441], [5.418, 9.545, 16.362], [6.279, 9.212, 12.546], [9.55, 0.87, 16.042], [5.509, 6.078, 19.848], [1.957, 9.88, 12.986], [0.373, 4.422, 17.786], [6.453, 6.777, 12.366], [1.833, 6.11, 18.098], [6.074, 7.791, 18.108], [9.614, 4.381, 16.071], [7.658, 4.781, 14.294], [0.844, 2.489, 16.01]]}, "notes_on_the_results": {"known_limit": "Where our DFT code holds a lanthanide's 4f shell in the core, it uses pslibrary's PAW files with an added f projector. That projector was set by agreement with VASP, so a repeat in VASP isn't wholly independent. "}, "run_times": ["melt and quench of 2 cells with the learned potential PET-MAD, 64 runs (165 atoms): 2,125 to 6,753 s each on 4 vCPUs (AMD EPYC, Intel Xeon).", "r²SCAN relaxation in our DFT code, 128 runs (165 atoms): 125 to 867 s each on 16 vCPUs (AMD EPYC, Intel Xeon).", "HSE06 single point in our DFT code, 4 runs (165 atoms): 452 to 1,089 s each on 16 vCPUs (AMD EPYC, Intel Xeon)."]}